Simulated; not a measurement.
{"formula": "BaAl2Te4", "space_group": "Cccm", "property": "Bader charges", "method": {"name": "r²SCAN+rVV10, with Bader's analysis of the density", "program": "our DFT code", "known_error": "In our tests on over 100 crystals, our DFT code's and VASP's mean charges of an element differed by 0.01 e in the median, and by about 0.3 e at most, in perchlorates, where our DFT code's match a calculation with all the electrons."}, "notes": ["A Bader charge is not an oxidation state: in a salt it's usually smaller, and in an alloy it also counts how the atoms share the space.", "Our own script averages the atoms' charges, and gives any maximum of the density on a bond between two like atoms of a non-metal or metalloid to those atoms.", "The values leave out spin–orbit coupling.", "The remaining notes are on the crystal's structure and ground state.", "The gap in r²SCAN+rVV10 is typically 20 to 30% too narrow, by our tests.", "With spin–orbit coupling a gap in r²SCAN+rVV10 is usually too narrow, so it needn't be nearer the real one than the gap without."], "values": {"mean_charges_e": {"Ba": 1.45, "Al": 2.0, "Te": -1.36}, "mean_basin_volumes_Å3": {"Ba": 29.4, "Al": 8.1, "Te": 49.0}}, "structure": {"cell": {"a": 6.72, "b": 12.098, "c": 12.134}, "sites": [["Ba", "4a", 0, 0, 0.25], ["Al", "8l", 0.0006, 0.255, 0], ["Te", "8k", 0.25, 0.25, 0.1672], ["Te", "8l", 0.2432, 0.9173, 0]], "relaxed_in": "r²SCAN+rVV10", "starting_structure": "a calculated one from the Alexandria database"}, "ground_state": {"method": "r²SCAN+rVV10", "program": "our DFT code", "energy_above_hull_meV_per_atom": 0, "magnetic_order": "none"}, "notes_on_the_results": {"notes": ["The basins leave out 2% of the cell, where the density is under 0.001 electrons per bohr³."]}, "run_times": {"this_property": ["Our DFT code, r²SCAN+rVV10 single point with Bader charges (14 atoms, 108 k-points): 23 s on 16 vCPUs (AMD EPYC)."]}}